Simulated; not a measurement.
{"formula": "Ti4Rh2N", "space_group": "Fd-3m", "property": "electric field gradients and quadrupole couplings", "method": {"name": "r²SCAN", "program": "dft", "known_error": "In our tests on 74 crystals, 83 quadrupole couplings of various elements lay typically 10% from the measured ones, and within 25% four times in five, though small ones can be far off."}, "notes": ["The gradients are for atoms at rest. Vzz is the tensor's principal value of largest size. A coupling is the size of eQVzz/h, for the isotope's tabulated quadrupole moment Q (Stone, IAEA, INDC(NDS)-0833, 2021). A site's number counts its element's sites in the structure's order."], "caution": "Some of these results are doubtful; see the notes after them.", "structure": {"origin_choice": 2, "cell": {"a": 11.552}, "sites": [["Ti", "16c", 0, 0, 0], ["Ti", "48f", 0.4439, 0.125, 0.125], ["Rh", "32e", 0.214, 0.214, 0.214], ["N", "16d", 0.5, 0.5, 0.5]], "relaxed_in": "r²SCAN", "starting_structure": "a guess, made by putting other elements into another crystal's structure, and relaxing or resizing it with learned potentials"}, "values": {"sites": {"Ti1": {"Vzz_1e21_V_per_m2": -2.06, "asymmetry": 0.0, "isotope": "49Ti", "quadrupole_coupling_size_MHz": 12.3, "highest_NQR_line_MHz": 2.63}, "Ti2": {"Vzz_1e21_V_per_m2": 3.23, "asymmetry": 0.3, "isotope": "49Ti", "quadrupole_coupling_size_MHz": 19.3, "highest_NQR_line_MHz": 4.1}, "Rh": {"Vzz_1e21_V_per_m2": 0.38, "asymmetry": 0.0}, "N": {"Vzz_1e21_V_per_m2": 0.42, "asymmetry": 0.0, "Vzz_axis": "along ⟨111⟩", "isotope": "14N", "quadrupole_coupling_size_MHz": 0.207, "highest_NQR_line_MHz": 0.156}}}, "ground_state": {"method": "r²SCAN", "program": "dft", "energy_above_hull_meV_per_atom": 10, "magnetic_order": "none"}, "notes_on_the_results": {"notes": ["Among the atoms of N, Vzz lies along 4 different directions.", "By Löwdin's projections, N's p orbital along the axis of Vzz holds 1.42 electrons, and the two across it 1.44 each on average. These counts move charge from anions to cations, so they compare only between sites with like neighbours, and to about 0.03 electron. In our tests an imbalance of under 0.2 electron followed the gradient poorly.", "At Ti1, Ti2 and Rh, a coarser mesh of k-points may change the gradient by up to a quarter, or by 0.04 × 10²¹ V/m² where it is small."]}, "run_times": {"this_property": ["r²SCAN single point with electric field gradients (28 atoms, 7×7×7 k-mesh): 13 s on 16 vCPUs (Intel Xeon).", "r²SCAN single point with electric field gradients (28 atoms, 5×5×5 k-mesh): 35 s on 4 vCPUs (Intel Xeon).", "r²SCAN single point (28 atoms, 6×6×6 k-mesh): 80 s on 4 vCPUs (Intel Xeon).", "Together these used 11 vCPU-minutes."]}}